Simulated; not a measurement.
{"formula": "Ca3Bi2", "space_group": "P-3m1", "property": "dielectric response", "method": {"name": "r²SCAN perturbation theory for the field, and r²SCAN+rVV10 finite displacements for the vibrations, at 0 K", "program": "dft", "known_error": "In our tests against measurements, in r²SCAN, electronic permittivities of main-group and closed-shell compounds were typically 4% too high (65 crystals), and static ones under 20 were 4% off (85, mostly measured at room temperature)."}, "notes": ["In our tests on crystals that have gaps under 1.5 eV and no Pb or Bi, the electronic permittivity was up to 40% off.", "The indices and the reflectance, at normal incidence, hold well below the gap and above the vibrations, and the polarisability is by Clausius and Mossotti's relation. A single permittivity is a mean over directions, and the single index and the reflectance follow from the mean electronic permittivity. The principal indices are listed lowest first, and the birefringence is their spread.", "Tensors have x along a and y in the plane of a and b, and a Born tensor is that of the atom at its site's listed position, with a row for each direction of the field. An element's sites are numbered in the structure's order.", "The listed frequencies are harmonic, at Γ and transverse, with each degenerate set given once. Stability away from Γ wasn't calculated.", "The remaining notes are on the crystal's structure and ground state.", "Without spin–orbit coupling, the gap in r²SCAN+rVV10 of a compound of Pb, Bi or Po can be far wider than the real one, as it is in PbTe and Bi₂Te₃.", "With spin–orbit coupling a gap in r²SCAN+rVV10 is usually too narrow, so it needn't be nearer the real one than the gap without."], "caution": "Some of these results are doubtful; see the notes after them.", "values": {"static_permittivity": 15.6, "electronic_permittivity": 9.02, "ionic_permittivity": 6.53, "refractive_index": 3.0, "principal_refractive_indices": [2.942, 2.942, 3.123], "birefringence": 0.181, "reflectance_below_the_gap": 0.25, "electronic_polarisability_Å3_per_formula_unit": 30.4, "static_permittivity_tensor": [[14.1, 0, 0], [0, 14.1, 0], [0, 0, 18.4]], "electronic_permittivity_tensor": [[8.65, 0, 0], [0, 8.65, 0], [0, 0, 9.75]], "born_charges_e": [{"site": "Ca1", "mean": 2.18, "tensor": [[2.63, 0, 0], [0, 2.63, 0], [0, 0, 1.3]]}, {"site": "Ca2", "mean": 1.88, "tensor": [[1.68, 0, 0], [0, 1.68, 0], [0, 0, 2.27]]}, {"site": "Bi", "mean": -2.97, "tensor": [[-2.99, 0, 0], [0, -2.99, 0], [0, 0, -2.92]]}], "infrared_active_frequencies_cm-1": [110, 130, 171, 174], "permittivity_that_each_adds": [2.86, 2.62, 0.03, 1.02], "other_optical_frequencies_cm-1": [60, 73, 149, 186], "highest_polar_longitudinal_frequency_cm-1": 196}, "structure": {"cell": {"a": 5.206, "c": 7.456}, "sites": [["Ca", "1a", 0, 0, 0], ["Ca", "2d", "1/3", "2/3", 0.3376], ["Bi", "2d", "1/3", "2/3", 0.7802]], "relaxed_in": "r²SCAN+rVV10", "starting_structure": "a calculated one from the Open Quantum Materials Database"}, "ground_state": {"method": "r²SCAN+rVV10", "program": "dft", "energy_above_hull_meV_per_atom": 27, "magnetic_order": "none"}, "notes_on_the_results": {"notes": ["The least direct gap is only 1.08 eV in r²SCAN+rVV10, whose gaps are usually too narrow, and spin–orbit coupling is left out, so the electronic permittivity and the figures that follow from it may be far off.", "Of the 6.53 that the ions add to the mean permittivity, 2.86 comes from the vibration at 110 cm⁻¹ (kinetic energy 78% Ca and 22% Bi), 2.62 from that at 130 cm⁻¹ (91% Ca) and 1.02 from that at 174 cm⁻¹ (86% Ca and 14% Bi). The polar vibrations' mean frequency, weighted by what each adds and taken over inverse squares, is 124 cm⁻¹.", "The lowest optical vibration's kinetic energy is 91% Bi, and the highest one's 91% Ca.", "The structure's symmetry forbids piezoelectricity.", "The remaining notes are on the crystal's structure and ground state.", "The crystal lies 27 meV per atom above another structure of this formula, one from our own calculations in space group Pnma."]}, "run_times": {"this_property": ["r²SCAN+rVV10 finite-difference Γ-point phonons with their ground state (5 atoms, 144 k-points): 33 s on 16 vCPUs (Intel Xeon).", "r²SCAN DFPT permittivity and Born charges with their ground state (5 atoms, 144 k-points, further k-points of its own for the field's response): 26 s on 16 vCPUs (AMD EPYC).", "Together these used 16 vCPU-minutes."]}}